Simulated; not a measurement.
{"formula": "RbH2PO4", "space_group": "I-42d", "property": "relaxed structure and ground state", "method": {"name": "r²SCAN+D4", "program": "dft", "in_general": "The crystal is relaxed with density functional theory in a plane-wave PAW code, using r²SCAN+D4, with spin. That is r²SCAN, a meta-GGA functional, with the D4 correction for dispersion forces. DFT starts from a learned potential's guess (PET-MAD or PET-OMat) where that lies near the starting structure, and from the starting structure too where the guess goes far. A few collinear magnetic orders are tried wherever a moment survives, and the relaxation keeps the starting symmetry unless such an order lowers it. All this is at 0 K, for perfectly ordered crystals, without zero-point energy, spin–orbit coupling or a Hubbard U. D4 adds an attraction between pairs of atoms, whose strength goes by their elements, their numbers of neighbours and their estimated charges, and a term for triples. For many elements the pairs' strength can change abruptly with the number of neighbours, which put steps of up to 40 meV per atom in the energies of their measured crystals as we scaled the cells. Such steps turned up with Be, Na, Mg, K, Ca, Cr, Mn, Fe, Co, Ni, Rb, Sr, Tc, Ru, Pd, In, Sn, Cs, Ba, Eu, Re, Os, Tl and Pb, though seldom with some of them. Smaller ones, of up to about 7 meV per atom, also turned up with some of the other elements, most often Mo and W.", "caveats": ["In the real crystal, the H of each of the shortest hydrogen bonds lies in one of two places at random. Here it lies midway between them."]}, "notes": ["The dispersion term of r²SCAN+D4 can change abruptly with an atom's number of neighbours. As we scaled measured crystals' cells, this put steps of up to 11 meV per atom in the energies of some with Rb. We didn't check this crystal or its elements' references for such a step. One could make its cell and energy wrong."], "values": {"volume_Å3_per_atom": 12.8, "density_g_per_cm3": 2.96, "formation_energy_eV_per_atom": -1.97, "band_gap_eV": 6.27, "least_direct_gap_eV": 6.3, "magnetic_order": "none"}, "structure": {"cell": {"a": 7.527, "c": 7.229}, "sites": [["Rb", "4a", 0, 0, 0], ["H", "8d", 0.3621, 0.25, 0.125], ["P", "4b", 0, 0, 0.5], ["O", "16e", 0.0909, 0.642, 0.8715]], "relaxed_in": "r²SCAN+D4", "starting_structure": "a calculated one from the Materials Project", "before_relaxation": {"space_group": "I-42d", "cell": {"a": 7.63, "c": 7.481}, "sites": [["Rb", "4a", 0, 0, 0], ["H", "8d", 0.3651, 0.25, 0.125], ["P", "4b", 0, 0, 0.5], ["O", "16e", 0.0918, 0.6406, 0.8681]]}}, "notes_on_the_results": {"notes": ["Relaxed RbH₂PO₄: space group I-42d, 16 atoms in the primitive cell, 12.80 Å³ per atom, 2.96 g/cm³", "Neighbours: Rb has 8 O (4 at 2.93 and 4 at 3.02 Å). H has 2 O at 1.20 Å (177° apart). P has 4 O at 1.54 Å. O has 1 H at 1.20 Å, 1 P at 1.54 Å and 2 Rb at 2.93 and 3.02 Å.", "Formation energy: −1.970 eV per atom, from bcc Rb (space group Im-3m), H₂ molecules, black P (space group Cmce; measured enthalpies start from red P or else from white P, which lies higher) and O₂ molecules.", "Magnetism: no moments survive from a start with parallel spins.", "Band gap (r²SCAN+D4): 6.27 eV, indirect, from a point near k = (0.29, 0.29, 0.04) to Γ. The least direct gap is 6.30 eV, at Γ. Here k is in the reciprocal axes of the conventional cell."]}, "run_times": {"this_calculation": ["The learned potential PET-MAD, first guess at the structure, which DFT may not use (16 atoms): 11 s on 4 vCPUs (AMD EPYC).", "r²SCAN+D4 single point, 2 runs (16 atoms): 12 s (192 k-points) and 23 s (45 k-points, spin-polarised) on 4 vCPUs (Intel Xeon).", "r²SCAN+D4 relaxation (16 atoms, 45 k-points, 6 steps): 30 s on 4 vCPUs (Intel Xeon).", "r²SCAN+D4 single point with band energies, 2 runs (16 atoms, 45 k-points): 8 s (bands at 10 k-points) and 13 s (bands at 36 k-points) on 4 vCPUs (AMD EPYC).", "Together these used 6.5 vCPU-minutes."]}}